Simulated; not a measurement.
{"subject": "A step of wet etching: the Si–N bond of Si(OH)F₂–NHSiH₃, attacked in water by H₃PO₄ with H₃O⁺, with 3 further water molecules", "context": "The cluster is a free molecule that stands for one site of silicon nitride, with no lattice to hold it. The etchant is met in hot phosphoric acid. Clusters and etchants are crossed systematically, so this needn't be a workable etch, and one step's rate isn't a film's etch rate.", "cluster_smiles": "O[Si:1](F)(F)[NH:2][SiH3]", "etchant_smiles": "[OH:3]P(O)(O)=O.[OH3+]", "numbered_atoms": "1 is the centre, 2 leaves it, and 3 or an atom like it attacks. Protons on N, O, S and halogens are free to move, so the names are of the starting forms.", "total_charge": 1, "method": {"search": "A learned potential (OrbMol-v2), with a correction for the solvent that we fitted to DFT, searched at random for the complexes, intermediates and saddles, with protons passing directly or by way of the other molecules. It kept only paths on which the named etchant breaks the named bond, though a water may bind the centre too, and which leave the cluster's other bonds whole. So an attack by another of the molecules, on another bond or on a capping group may be faster. Most of that search ran on a quicker network that we taught to copy the potential, which then refined the lowest. All structures are closed shells, so no path by way of radicals, or of the solid's own electrons and holes, was searched.", "structures_and_vibrations": "B3LYP-D4 in PySCF, in a C-PCM continuum of water with SMD's radii (but at least 2 Å for metals), then converged the lowest candidates, followed each saddle downhill to both its ends by relaxations in short steps, and gave the vibrations, by differences of its forces. Its basis is def2-SVP on H to F, and def2-TZVP on heavier atoms without the main groups' f functions, with diffuse functions on N, chalcogens and halogens. Every structure, vibration and energy here is from DFT or beyond. ", "energies": "Final energies are single points by PySCF, in the def2-TZVPD basis with density fitting, in SMD's continuum of water at 25 °C, with SMD18's radii for Br and I and at least 2 Å for each metal. Elements past Kr have def2's scalar-relativistic core potentials, and there is no other relativity, no spin–orbit coupling and no counterpoise correction. The second continuum is C-PCM, with 1.2 times the van der Waals radii (1.32 Å for H, and at least 2.4 Å for metals) and no surface tensions. The values in a vacuum are on the same structures. There most ions with two or more negative charges don't bind their last electrons, which only the basis holds in. CCSD(T) is a composite estimate of its basis limit in a vacuum, with ωB97M-V's solvation energy added: Hartree–Fock in quadruple zeta, MP2's correlation extrapolated from triple and quadruple zeta (both by PySCF), and Psi4's DLPNO-CCSD(T) less its local MP2 in triple zeta, with its normal cut-offs, but for a tight one on pairs and looser ones on triples. The bases are jun-cc-pV(n+d)Z for H, B to F and Al to Cl, cc-pwCVnZ for the d block, and aug-cc-pwCVnZ less its highest diffuse shell for the heavier p block, with core potentials from Cu on. The d block's outer cores and the heavier p block's d shells are correlated, and other cores are frozen. On 14 small reactions of ours, the local approximation was 0.014 eV (0.6% of their mean size) from canonical CCSD(T) on average, and at most 0.04 eV (3%), and bound every complex a little too weakly.", "charges_and_bond_orders": "Charges, Wiberg's bond orders (both in intrinsic atomic orbitals) and frontier levels are ωB97M-V's in SMD. Atoms are numbered by their lines in that point's own structure, and angles are in degrees.", "free_energies": "A free energy adds to each method's energy the zero-point and thermal terms of a rigid rotor and harmonic oscillator, with Grimme's free-rotor entropy for soft modes, at 1 mol/L. Each state is the lowest arrangement that was found for it, with no symmetry number or entropy of conformers, so values are for one bond. Changes of conformer and of hydrogen bonds, the moves of protons away from an intermediate's centre or within the reactants' and products' complexes, and a metal's uptake of water are all taken to be fast.", "barriers_and_rates": "The barrier is the largest rise in free energy along the path, from the separate reactants, their complex, or any intermediate that is reached before that rise's top. B3LYP-D4, with estimated thermal terms, judges which minima off the path are so reached. But where such a minimum seemed deep enough to raise the barrier, and its way in lay within about 30 kJ/mol of that top, ωB97M-V at 25 °C settles it for all methods. Every method's barrier is along the path that is lowest by ωB97M-V, which needn't be its own lowest. Rates are Eyring's, with no tunnelling or recrossing. The continuum is that of pure water at 25 °C at every temperature, which is a rough stand-in for a hot or concentrated bath, and its own entropy is counted in the energy. Bringing molecules together costs a gas's entropy here, so a barrier from the separate reactants probably grows too fast with temperature, by roughly 15 kJ/mol in 100 K, and these rates give no reliable activation energy."}, "known_errors": "These calculations missed their check against measurements, in every method. On 31 measured rates of molecules in water, ωB97M-V's barriers are 13 kJ/mol (17%) off on average, which is over a hundredfold in rate. It orders 49 of 53 clearly different pairs of molecules' rates rightly, but its differences are about as far off as the measured ones are large. Against 19 etch rates of Si, Ge and their compounds, each taken as one site's barrier, it's 27 kJ/mol (30%) off, and orders only 16 of 21 clear pairs rightly, so it doesn't predict selectivities. Its 22 activation energies are 30 kJ/mol (51%) too low on average. No molecule tested an oxidation, fluoride's attack on Si, or any bond of Si or Ge but Si–O, and nothing tested HfO₂, ZrO₂, a low-k film or any III–V compound but AlN. For Si–N bonds, ωB97M-V's barriers are 38 kJ/mol (40%) too low on average against six etch rates of silicon nitride, and they wrongly make it faster than silica in dilute HF. In our own tests, three new searches in place of the one, with an earlier and less thorough way of following them up, moved 102 barriers by 4 kJ/mol (6%) on average, 13 of them by over 10, and by at most 26. Converging and vibrating the structures again in a triple-zeta basis on every atom moved 21 smaller cases' barriers by 1.2 kJ/mol (1.4%) on average, and by at most 4. The forces leave out the grid's response. Adding it, on a finer grid, moved 34 structures' free energies by 0.3 kJ/mol on average (0.4% of a typical barrier), and by at most 3.", "separate_reactants": {"about": "The zero of every level is the cluster alone at 1 mol/L, and the etchant together with its waters at 1 mol/L, each in the continuum. That leaves out the coming together of H₃PO₄ and H₃O⁺ from a dilute bath, whose free energy is +10 kJ/mol by ωB97M-V at 1 mol/L, from three waters round each. The etchant's waters are arranged as in a further search, for forms with fewer hydrogen bonds, whose softer vibrations lower the free energy. ", "cluster": {"centre": "Si2", "centre's_charge": 2.03, "centre's_neighbours": [{"atoms": "Si2–N5", "group": "NH(Si), which leaves", "length_ang": 1.676, "bond_order": 0.83, "charge": -1.22, "hydrogen_bonds_accepted": 0}, {"atoms": "Si2–O1", "group": "OH", "length_ang": 1.615, "bond_order": 0.79, "charge": -0.91, "hydrogen_bonds_accepted": 0, "angle_from_the_leaving_atom": 109}, {"atoms": "Si2–F3", "group": "F", "length_ang": 1.608, "bond_order": 0.63, "charge": -0.58, "hydrogen_bonds_accepted": 0, "angle_from_the_leaving_atom": 114}, {"atoms": "Si2–F4", "group": "F", "length_ang": 1.605, "bond_order": 0.64, "charge": -0.58, "hydrogen_bonds_accepted": 0, "angle_from_the_leaving_atom": 110}], "highest_filled_eV": -10.361, "lowest_empty_eV": 0.695, "imaginary_modes_counted_as_real_per_cm": ["20i"]}, "etchant_with_its_waters": {"molecules": "H₄PO₄⁺ + 4 H₂O", "highest_filled_eV": -12.009, "imaginary_modes_counted_as_real_per_cm": ["22i"]}}, "mechanism": "associative: the centre takes a new group, and the bond breaks afterwards", "lowest_path_found": [{"point": "the reactants' complex", "molecules": "Si₂H₅NOF₂ + H₃PO₄ + H₃O⁺ + 3 H₂O", "free_energy_at_25_C_kJ_per_mol": {"ωB97M-V": 34.1, "PBE0-D3(BJ)": 28.3, "r²SCAN-D4": 29.9, "LC-ωPBE-D3(BJ)": 36.8, "ωB97M-V in C-PCM": 50.2}, "energy_without_thermal_terms_by_ωB97M-V_kJ_per_mol": -52.9, "centre": "Si2", "centre's_charge": 2.0, "centre's_neighbours": [{"atoms": "Si2–N5", "group": "NH(Si), which leaves", "length_ang": 1.672, "bond_order": 0.85, "charge": -1.22, "hydrogen_bonds_accepted": 0}, {"atoms": "Si2–O1", "group": "OH", "length_ang": 1.617, "bond_order": 0.79, "charge": -0.9, "hydrogen_bonds_accepted": 1, "angle_from_the_leaving_atom": 115}, {"atoms": "Si2–F3", "group": "F", "length_ang": 1.613, "bond_order": 0.61, "charge": -0.57, "hydrogen_bonds_accepted": 1, "angle_from_the_leaving_atom": 108}, {"atoms": "Si2–F4", "group": "F", "length_ang": 1.604, "bond_order": 0.64, "charge": -0.58, "hydrogen_bonds_accepted": 0, "angle_from_the_leaving_atom": 115}]}, {"point": "saddle 1", "what": "Between the two ends of its descents, Si2–O11 forms.", "unstable_mode_per_cm": "114i", "that_mode_mostly_changes": ["Si2–O11"], "free_energy_at_25_C_kJ_per_mol": {"ωB97M-V": 57.0, "PBE0-D3(BJ)": 58.3, "r²SCAN-D4": 55.0, "LC-ωPBE-D3(BJ)": 64.1, "ωB97M-V in C-PCM": 73.5}, "energy_without_thermal_terms_by_ωB97M-V_kJ_per_mol": -38.4, "centre": "Si2", "centre's_charge": 1.97, "centre's_neighbours": [{"atoms": "Si2–N5", "group": "NH(Si), which leaves", "length_ang": 1.685, "bond_order": 0.84, "charge": -1.2, "hydrogen_bonds_accepted": 0}, {"atoms": "Si2–O1", "group": "OH", "length_ang": 1.651, "bond_order": 0.71, "charge": -0.85, "hydrogen_bonds_accepted": 1, "angle_from_the_leaving_atom": 123}, {"atoms": "Si2–F3", "group": "F", "length_ang": 1.634, "bond_order": 0.58, "charge": -0.6, "hydrogen_bonds_accepted": 0, "angle_from_the_leaving_atom": 100}, {"atoms": "Si2–F4", "group": "F", "length_ang": 1.617, "bond_order": 0.61, "charge": -0.57, "hydrogen_bonds_accepted": 1, "angle_from_the_leaving_atom": 118}, {"atoms": "Si2–O11", "group": "O(P)", "length_ang": 2.373, "bond_order": 0.18, "charge": -0.99, "hydrogen_bonds_accepted": 1, "angle_from_the_leaving_atom": 81}]}, {"point": "intermediate 1", "what": "an adduct", "molecules": "Si₂H₈PNO₅F₂ + H₃O⁺ + 3 H₂O", "free_energy_at_25_C_kJ_per_mol": {"ωB97M-V": 40.4, "PBE0-D3(BJ)": 36.8, "r²SCAN-D4": 34.9, "LC-ωPBE-D3(BJ)": 37.8, "ωB97M-V in C-PCM": 60.1}, "energy_without_thermal_terms_by_ωB97M-V_kJ_per_mol": -55.6, "centre": "Si2", "centre's_charge": 1.93, "centre's_neighbours": [{"atoms": "Si2–N5", "group": "NH(Si), which leaves", "length_ang": 1.731, "bond_order": 0.75, "charge": -1.18, "hydrogen_bonds_accepted": 1}, {"atoms": "Si2–O1", "group": "OH", "length_ang": 1.688, "bond_order": 0.65, "charge": -0.82, "hydrogen_bonds_accepted": 1, "angle_from_the_leaving_atom": 123}, {"atoms": "Si2–F3", "group": "F", "length_ang": 1.684, "bond_order": 0.53, "charge": -0.64, "hydrogen_bonds_accepted": 0, "angle_from_the_leaving_atom": 94}, {"atoms": "Si2–F4", "group": "F", "length_ang": 1.636, "bond_order": 0.6, "charge": -0.59, "hydrogen_bonds_accepted": 0, "angle_from_the_leaving_atom": 120}, {"atoms": "Si2–O7", "group": "O(P)", "length_ang": 1.828, "bond_order": 0.44, "charge": -0.97, "hydrogen_bonds_accepted": 0, "angle_from_the_leaving_atom": 88}]}, {"point": "saddle 2", "what": "Between the two ends of its descents, H26 moves from O13 to N5.", "unstable_mode_per_cm": "596i", "that_mode_mostly_changes": ["N5–H26", "O13–H26"], "free_energy_at_25_C_kJ_per_mol": {"ωB97M-V": 54.9, "PBE0-D3(BJ)": 44.9, "r²SCAN-D4": 41.1, "LC-ωPBE-D3(BJ)": 47.9, "ωB97M-V in C-PCM": 75.8}, "energy_without_thermal_terms_by_ωB97M-V_kJ_per_mol": -38.9, "centre": "Si2", "centre's_charge": 1.95, "centre's_neighbours": [{"atoms": "Si2–N5", "group": "NH(Si), which leaves", "length_ang": 1.779, "bond_order": 0.65, "charge": -1.11, "hydrogen_bonds_accepted": 1}, {"atoms": "Si2–O1", "group": "OH", "length_ang": 1.674, "bond_order": 0.68, "charge": -0.83, "hydrogen_bonds_accepted": 1, "angle_from_the_leaving_atom": 123}, {"atoms": "Si2–F3", "group": "F", "length_ang": 1.687, "bond_order": 0.53, "charge": -0.64, "hydrogen_bonds_accepted": 0, "angle_from_the_leaving_atom": 92}, {"atoms": "Si2–F4", "group": "F", "length_ang": 1.633, "bond_order": 0.61, "charge": -0.59, "hydrogen_bonds_accepted": 0, "angle_from_the_leaving_atom": 117}, {"atoms": "Si2–O7", "group": "O(P)", "length_ang": 1.794, "bond_order": 0.47, "charge": -0.98, "hydrogen_bonds_accepted": 0, "angle_from_the_leaving_atom": 89}], "other_changing_bonds": [{"atoms": "N5–H26", "length_ang": 1.406, "bond_order": 0.33}, {"atoms": "O13–H26", "length_ang": 1.144, "bond_order": 0.5}]}, {"point": "intermediate 2", "what": "an adduct", "molecules": "Si₂H₈PNO₅F₂ + H₃O⁺ + 3 H₂O", "free_energy_at_25_C_kJ_per_mol": {"ωB97M-V": 7.3, "PBE0-D3(BJ)": 3.6, "r²SCAN-D4": 1.6, "LC-ωPBE-D3(BJ)": 4.5, "ωB97M-V in C-PCM": 21.2}, "energy_without_thermal_terms_by_ωB97M-V_kJ_per_mol": -92.2, "centre": "Si2", "centre's_charge": 1.96, "centre's_neighbours": [{"atoms": "Si2–N5", "group": "NH₂(Si), which leaves", "length_ang": 1.937, "bond_order": 0.45, "charge": -0.95, "hydrogen_bonds_accepted": 0}, {"atoms": "Si2–O1", "group": "OH", "length_ang": 1.647, "bond_order": 0.75, "charge": -0.9, "hydrogen_bonds_accepted": 0, "angle_from_the_leaving_atom": 88}, {"atoms": "Si2–F3", "group": "F", "length_ang": 1.63, "bond_order": 0.6, "charge": -0.59, "hydrogen_bonds_accepted": 0, "angle_from_the_leaving_atom": 87}, {"atoms": "Si2–F4", "group": "F", "length_ang": 1.693, "bond_order": 0.53, "charge": -0.6, "hydrogen_bonds_accepted": 1, "angle_from_the_leaving_atom": 177}, {"atoms": "Si2–O11", "group": "O(P)", "length_ang": 1.673, "bond_order": 0.61, "charge": -0.98, "hydrogen_bonds_accepted": 0, "angle_from_the_leaving_atom": 87}]}, {"point": "held point 1", "what": "No lower saddle was found for this part, in which Si2–N5 breaks. In its place this is the structure relaxed with Si2–N5 held apart, from which DFT falls to the bonded side when it's let go.", "force_left_on_that_bond_eV_per_ang": 0.07, "free_energy_at_25_C_kJ_per_mol": {"ωB97M-V": 27.1, "PBE0-D3(BJ)": 24.6, "r²SCAN-D4": 19.4, "LC-ωPBE-D3(BJ)": 29.8, "ωB97M-V in C-PCM": 52.1}, "energy_without_thermal_terms_by_ωB97M-V_kJ_per_mol": -57.6, "centre": "Si2", "centre's_charge": 2.07, "centre's_neighbours": [{"atoms": "Si2–N5", "group": "NH₂(Si), which leaves", "length_ang": 3.418, "bond_order": 0, "charge": -1.02, "hydrogen_bonds_accepted": 0}, {"atoms": "Si2–O1", "group": "OH", "length_ang": 1.585, "bond_order": 0.86, "charge": -0.92, "hydrogen_bonds_accepted": 0, "angle_from_the_leaving_atom": 80}, {"atoms": "Si2–F3", "group": "F", "length_ang": 1.589, "bond_order": 0.65, "charge": -0.57, "hydrogen_bonds_accepted": 0, "angle_from_the_leaving_atom": 73}, {"atoms": "Si2–F4", "group": "F", "length_ang": 1.601, "bond_order": 0.63, "charge": -0.57, "hydrogen_bonds_accepted": 0, "angle_from_the_leaving_atom": 173}, {"atoms": "Si2–O11", "group": "O(P)", "length_ang": 1.622, "bond_order": 0.69, "charge": -0.97, "hydrogen_bonds_accepted": 0, "angle_from_the_leaving_atom": 69}], "other_imaginary_modes_counted_as_real_per_cm": ["7i"]}, {"point": "the products' complex", "molecules": "SiH₃PO₅F₂ + SiH₆N⁺ + 4 H₂O", "free_energy_at_25_C_kJ_per_mol": {"ωB97M-V": -28.4, "PBE0-D3(BJ)": -37.3, "r²SCAN-D4": -37.0, "LC-ωPBE-D3(BJ)": -28.6, "ωB97M-V in C-PCM": -27.3}, "energy_without_thermal_terms_by_ωB97M-V_kJ_per_mol": -116.2, "centre": "Si2", "centre's_charge": 2.08, "centre's_neighbours": [{"atoms": "Si2–N5", "group": "NH₃(Si), which leaves", "length_ang": 4.201, "bond_order": 0, "charge": -0.79, "hydrogen_bonds_accepted": 0}, {"atoms": "Si2–O1", "group": "OH", "length_ang": 1.589, "bond_order": 0.86, "charge": -0.93, "hydrogen_bonds_accepted": 0}, {"atoms": "Si2–F3", "group": "F", "length_ang": 1.597, "bond_order": 0.64, "charge": -0.57, "hydrogen_bonds_accepted": 1}, {"atoms": "Si2–F4", "group": "F", "length_ang": 1.593, "bond_order": 0.65, "charge": -0.57, "hydrogen_bonds_accepted": 0}, {"atoms": "Si2–O9", "group": "O(P)", "length_ang": 1.619, "bond_order": 0.71, "charge": -0.98, "hydrogen_bonds_accepted": 0}]}], "barrier": {"at_25_C_kJ_per_mol": {"ωB97M-V": 57.0, "PBE0-D3(BJ)": 58.3, "r²SCAN-D4": 55.0, "LC-ωPBE-D3(BJ)": 64.1, "ωB97M-V in C-PCM": 75.8}, "range_over_the_methods_kJ_per_mol": 20.8, "that_range_as_percent_of_ωB97M-V's_barrier": 36, "by_ωB97M-V_it_runs": "from the separate reactants to saddle 1", "its_parts_by_ωB97M-V_kJ_per_mol": {"energy_in_a_vacuum": 26.5, "the_continuum": -64.8, "zero_point_energy": 25.9, "thermal_enthalpy": -9.4, "minus_T_times_entropy": 78.9}, "the_same_rise_by_the_structures'_B3LYP-D4_kJ_per_mol": 51.9}, "rates": [{"celsius": 25, "barrier_by_ωB97M-V_kJ_per_mol": 57.0, "log10_of_the_rate_per_second_with_1_mol_per_L_of_etchant_with_its_parts_together": {"ωB97M-V": 2.8, "PBE0-D3(BJ)": 2.6, "r²SCAN-D4": 3.2, "LC-ωPBE-D3(BJ)": 1.6, "ωB97M-V in C-PCM": -0.5}}, {"celsius": 80, "barrier_by_ωB97M-V_kJ_per_mol": 70.5, "log10_of_the_rate_per_second_with_1_mol_per_L_of_etchant_with_its_parts_together": {"ωB97M-V": 2.4, "PBE0-D3(BJ)": 2.2, "r²SCAN-D4": 2.7, "LC-ωPBE-D3(BJ)": 1.4, "ωB97M-V in C-PCM": -0.5}}, {"celsius": 160, "barrier_by_ωB97M-V_kJ_per_mol": 90.9, "log10_of_the_rate_per_second_with_1_mol_per_L_of_etchant_with_its_parts_together": {"ωB97M-V": 2.0, "PBE0-D3(BJ)": 2.0, "r²SCAN-D4": 2.4, "LC-ωPBE-D3(BJ)": 1.3, "ωB97M-V in C-PCM": -0.5}}], "another_path": {"mechanism": "associative: the centre takes a new group, and the bond breaks afterwards", "points": ["the reactants' complex", {"point": "saddle 3", "what": "Between the two ends of its descents, Si2–O7 forms.", "unstable_mode_per_cm": "58i", "that_mode_mostly_changes": ["Si2–O7"], "free_energy_at_25_C_kJ_per_mol": {"ωB97M-V": 57.5, "PBE0-D3(BJ)": 58.1, "r²SCAN-D4": 54.9, "LC-ωPBE-D3(BJ)": 62.1, "ωB97M-V in C-PCM": 67.1}, "energy_without_thermal_terms_by_ωB97M-V_kJ_per_mol": -36.8, "centre": "Si2", "centre's_charge": 2.01, "centre's_neighbours": [{"atoms": "Si2–N5", "group": "NH₂(Si), which leaves", "length_ang": 1.815, "bond_order": 0.57, "charge": -0.96, "hydrogen_bonds_accepted": 0}, {"atoms": "Si2–O1", "group": "OH", "length_ang": 1.587, "bond_order": 0.88, "charge": -0.9, "hydrogen_bonds_accepted": 0, "angle_from_the_leaving_atom": 118}, {"atoms": "Si2–F3", "group": "F", "length_ang": 1.613, "bond_order": 0.61, "charge": -0.59, "hydrogen_bonds_accepted": 0, "angle_from_the_leaving_atom": 97}, {"atoms": "Si2–F4", "group": "F", "length_ang": 1.589, "bond_order": 0.66, "charge": -0.55, "hydrogen_bonds_accepted": 0, "angle_from_the_leaving_atom": 112}, {"atoms": "Si2–O7", "group": "O(P)", "length_ang": 2.409, "bond_order": 0.17, "charge": -1.01, "hydrogen_bonds_accepted": 1, "angle_from_the_leaving_atom": 75}]}, "intermediate 2", "held point 1", "the products' complex"], "barrier_at_25_C_kJ_per_mol": {"ωB97M-V": 57.5, "PBE0-D3(BJ)": 58.1, "r²SCAN-D4": 54.9, "LC-ωPBE-D3(BJ)": 62.1, "ωB97M-V in C-PCM": 67.1}}, "other_minima": [{"point": "intermediate 3", "what": "an adduct", "molecules": "Si₂H₁₀PNO₆F₂ + H₃O⁺ + 2 H₂O", "free_energy_at_25_C_kJ_per_mol": {"ωB97M-V": 4.7, "PBE0-D3(BJ)": 7.4, "r²SCAN-D4": 3.2, "LC-ωPBE-D3(BJ)": 0.6, "ωB97M-V in C-PCM": 15.8}, "energy_without_thermal_terms_by_ωB97M-V_kJ_per_mol": -101.0, "centre": "Si2", "centre's_charge": 1.91, "centre's_neighbours": [{"atoms": "Si2–N5", "group": "NH₂(Si), which leaves", "length_ang": 1.947, "bond_order": 0.45, "charge": -0.94, "hydrogen_bonds_accepted": 0}, {"atoms": "Si2–O1", "group": "OH", "length_ang": 1.745, "bond_order": 0.55, "charge": -0.81, "hydrogen_bonds_accepted": 1, "angle_from_the_leaving_atom": 92}, {"atoms": "Si2–F3", "group": "F", "length_ang": 1.677, "bond_order": 0.53, "charge": -0.63, "hydrogen_bonds_accepted": 0, "angle_from_the_leaving_atom": 89}, {"atoms": "Si2–F4", "group": "F", "length_ang": 1.673, "bond_order": 0.55, "charge": -0.63, "hydrogen_bonds_accepted": 0, "angle_from_the_leaving_atom": 173}, {"atoms": "Si2–O11", "group": "O(P)", "length_ang": 1.731, "bond_order": 0.52, "charge": -0.98, "hydrogen_bonds_accepted": 0, "angle_from_the_leaving_atom": 85}, {"atoms": "Si2–O15", "group": "OH₂", "length_ang": 1.904, "bond_order": 0.4, "charge": -0.68, "hydrogen_bonds_accepted": 0, "angle_from_the_leaving_atom": 85}]}], "ways_into_side_wells": [{"from": "the reactants' complex", "to": "an adduct", "point": "saddle 4", "what": "Between the two ends of its descents, Si2–O15 forms.", "unstable_mode_per_cm": "48i", "that_mode_mostly_changes": ["Si2–O15"], "free_energy_at_25_C_kJ_per_mol": {"ωB97M-V": 70.7, "PBE0-D3(BJ)": 70.3, "r²SCAN-D4": 69.7, "LC-ωPBE-D3(BJ)": 74.7, "ωB97M-V in C-PCM": 79.6}, "energy_without_thermal_terms_by_ωB97M-V_kJ_per_mol": -14.5, "centre": "Si2", "centre's_charge": 2.01, "centre's_neighbours": [{"atoms": "Si2–N5", "group": "NH(Si), which leaves", "length_ang": 1.704, "bond_order": 0.78, "charge": -1.19, "hydrogen_bonds_accepted": 1}, {"atoms": "Si2–O1", "group": "OH", "length_ang": 1.634, "bond_order": 0.73, "charge": -0.86, "hydrogen_bonds_accepted": 1, "angle_from_the_leaving_atom": 119}, {"atoms": "Si2–F3", "group": "F", "length_ang": 1.604, "bond_order": 0.64, "charge": -0.58, "hydrogen_bonds_accepted": 0, "angle_from_the_leaving_atom": 106}, {"atoms": "Si2–F4", "group": "F", "length_ang": 1.599, "bond_order": 0.65, "charge": -0.57, "hydrogen_bonds_accepted": 0, "angle_from_the_leaving_atom": 113}, {"atoms": "Si2–O15", "group": "OH₂", "length_ang": 2.695, "bond_order": 0.08, "charge": -0.77, "hydrogen_bonds_accepted": 0, "angle_from_the_leaving_atom": 79}]}, {"from": "an adduct", "to": "an adduct", "point": "saddle 5", "what": "Between the two ends of its descents, H17 moves from O11 to N5 and H28 moves from O13 to O9.", "unstable_mode_per_cm": "915i", "that_mode_mostly_changes": ["N5–H17", "O11–H17"], "free_energy_at_25_C_kJ_per_mol": {"ωB97M-V": 59.7, "PBE0-D3(BJ)": 49.6, "r²SCAN-D4": 45.7, "LC-ωPBE-D3(BJ)": 53.3, "ωB97M-V in C-PCM": 75.1}, "energy_without_thermal_terms_by_ωB97M-V_kJ_per_mol": -23.4, "centre": "Si2", "centre's_charge": 1.97, "centre's_neighbours": [{"atoms": "Si2–N5", "group": "NH(Si), which leaves", "length_ang": 1.778, "bond_order": 0.65, "charge": -1.09, "hydrogen_bonds_accepted": 1}, {"atoms": "Si2–O1", "group": "OH", "length_ang": 1.665, "bond_order": 0.7, "charge": -0.84, "hydrogen_bonds_accepted": 1, "angle_from_the_leaving_atom": 121}, {"atoms": "Si2–F3", "group": "F", "length_ang": 1.668, "bond_order": 0.54, "charge": -0.63, "hydrogen_bonds_accepted": 0, "angle_from_the_leaving_atom": 93}, {"atoms": "Si2–F4", "group": "F", "length_ang": 1.622, "bond_order": 0.62, "charge": -0.58, "hydrogen_bonds_accepted": 0, "angle_from_the_leaving_atom": 119}, {"atoms": "Si2–O15", "group": "OH₂", "length_ang": 1.864, "bond_order": 0.42, "charge": -0.72, "hydrogen_bonds_accepted": 0, "angle_from_the_leaving_atom": 87}], "other_changing_bonds": [{"atoms": "N5–H17", "length_ang": 1.334, "bond_order": 0.37}, {"atoms": "O9–H28", "length_ang": 1.381, "bond_order": 0.27}, {"atoms": "O11–H17", "length_ang": 1.179, "bond_order": 0.45}, {"atoms": "O13–H28", "length_ang": 1.081, "bond_order": 0.55}], "other_imaginary_modes_counted_as_real_per_cm": ["102i"]}, {"from": "an adduct", "to": "an adduct", "point": "saddle 6", "what": "Between the two ends of its descents, H16 moves from O1 to O11.", "unstable_mode_per_cm": "596i", "that_mode_mostly_changes": ["O1–H16", "O11–H16"], "free_energy_at_25_C_kJ_per_mol": {"ωB97M-V": 36.3, "PBE0-D3(BJ)": 31.5, "r²SCAN-D4": 24.0, "LC-ωPBE-D3(BJ)": 35.3, "ωB97M-V in C-PCM": 47.8}, "energy_without_thermal_terms_by_ωB97M-V_kJ_per_mol": -53.5, "centre": "Si2", "centre's_charge": 1.98, "centre's_neighbours": [{"atoms": "Si2–N5", "group": "NH₂(Si), which leaves", "length_ang": 1.968, "bond_order": 0.46, "charge": -0.93, "hydrogen_bonds_accepted": 0}, {"atoms": "Si2–O1", "group": "OH", "length_ang": 1.728, "bond_order": 0.58, "charge": -0.79, "hydrogen_bonds_accepted": 1, "angle_from_the_leaving_atom": 174}, {"atoms": "Si2–F3", "group": "F", "length_ang": 1.631, "bond_order": 0.59, "charge": -0.59, "hydrogen_bonds_accepted": 0, "angle_from_the_leaving_atom": 86}, {"atoms": "Si2–F4", "group": "F", "length_ang": 1.626, "bond_order": 0.6, "charge": -0.59, "hydrogen_bonds_accepted": 0, "angle_from_the_leaving_atom": 86}, {"atoms": "Si2–O15", "group": "OH", "length_ang": 1.657, "bond_order": 0.71, "charge": -0.86, "hydrogen_bonds_accepted": 1, "angle_from_the_leaving_atom": 92}], "other_changing_bonds": [{"atoms": "O1–H16", "length_ang": 1.217, "bond_order": 0.4}, {"atoms": "O11–H16", "length_ang": 1.191, "bond_order": 0.43}], "other_imaginary_modes_counted_as_real_per_cm": ["19i"]}, {"from": "intermediate 2", "to": "intermediate 3", "point": "saddle 7", "what": "Between the two ends of its descents, Si2–O15 forms and H23 moves from O9 to O14.", "unstable_mode_per_cm": "67i", "that_mode_mostly_changes": ["Si2–O15"], "free_energy_at_25_C_kJ_per_mol": {"ωB97M-V": 27.2, "PBE0-D3(BJ)": 27.4, "r²SCAN-D4": 23.3, "LC-ωPBE-D3(BJ)": 26.3, "ωB97M-V in C-PCM": 31.2}, "energy_without_thermal_terms_by_ωB97M-V_kJ_per_mol": -70.1, "centre": "Si2", "centre's_charge": 1.96, "centre's_neighbours": [{"atoms": "Si2–N5", "group": "NH₂(Si), which leaves", "length_ang": 1.884, "bond_order": 0.51, "charge": -0.93, "hydrogen_bonds_accepted": 0}, {"atoms": "Si2–O1", "group": "OH", "length_ang": 1.657, "bond_order": 0.69, "charge": -0.87, "hydrogen_bonds_accepted": 1, "angle_from_the_leaving_atom": 107}, {"atoms": "Si2–F3", "group": "F", "length_ang": 1.669, "bond_order": 0.55, "charge": -0.62, "hydrogen_bonds_accepted": 0, "angle_from_the_leaving_atom": 87}, {"atoms": "Si2–F4", "group": "F", "length_ang": 1.632, "bond_order": 0.62, "charge": -0.58, "hydrogen_bonds_accepted": 0, "angle_from_the_leaving_atom": 141}, {"atoms": "Si2–O11", "group": "O(P)", "length_ang": 1.744, "bond_order": 0.52, "charge": -0.97, "hydrogen_bonds_accepted": 0, "angle_from_the_leaving_atom": 84}, {"atoms": "Si2–O15", "group": "OH₂", "length_ang": 2.976, "bond_order": 0.05, "charge": -0.75, "hydrogen_bonds_accepted": 1, "angle_from_the_leaving_atom": 69}], "other_changing_bonds": [{"atoms": "O9–H23", "length_ang": 1.064, "bond_order": 0.58}, {"atoms": "O14–H23", "length_ang": 1.427, "bond_order": 0.24}]}], "net_reaction": {"about": "That bond's reaction with the neutral reagent, between separate molecules in the continuum with no explicit water, each at 1 mol/L but for water, which is pure. Against eight measured equilibria, ωB97M-V's net reactions are 28 kJ/mol (109%) too favourable for the four in which HF replaces a borate's OH, and 6 (47%) off on average for the rest.", "smiles": "O=P(O)(O)O + O[Si](F)(F)N[SiH3] >> N[SiH3] + O=P(O)(O)O[Si](O)(F)F", "free_energy_at_25_C_kJ_per_mol": {"ωB97M-V": -10.6, "PBE0-D3(BJ)": -9.2, "r²SCAN-D4": -13.7, "LC-ωPBE-D3(BJ)": -8.5, "CCSD(T)": -12.9, "ωB97M-V in C-PCM": -14.2}, "energy_without_thermal_terms_by_ωB97M-V_kJ_per_mol": -14.5}, "other_saddles_or_held_points": {"about": "These are the structures' own B3LYP-D4 energies, with no thermal terms, above the reactants' complex. None is on the paths above.", "list": [{"between": ["intermediate 3", "an adduct"], "is_a_saddle": true, "energy_kJ_per_mol": 20.1, "changing_bonds_ang": ["Si–O 3.09"]}, {"between": ["intermediate 3", "an adduct"], "is_a_saddle": true, "energy_kJ_per_mol": 21.7, "changing_bonds_ang": ["Si–O 2.90", "O–H 1.06", "O–H 1.43"]}, {"between": ["the products' complex", "an adduct"], "is_a_saddle": true, "energy_kJ_per_mol": 27.4, "changing_bonds_ang": ["O–H 1.50", "Si–N 2.97", "O–H 1.08", "O–H 1.04", "O–H 1.38"]}, {"between": ["the products' complex", "intermediate 3"], "is_a_saddle": true, "energy_kJ_per_mol": 39.3, "changing_bonds_ang": ["O–H 1.55", "Si–N 3.02", "O–H 1.03"]}]}, "starts_in_the_search": 8661, "doubts": ["Some of these results are doubtful; see the notes after them."], "series": ["Si–NHSiH₃, with OH or F on the centre, in which what changes is the number of F groups on the centre", "Si(OH)F₂–NHSiH₃ with each etchant"], "structures_ang": {"the separate cluster": ["O -0.870 -0.679 1.599", "Si -1.295 -0.298 0.088", "F -2.300 0.957 0.136", "F -2.203 -1.433 -0.591", "N 0.084 -0.042 -0.831", "Si 1.683 0.453 -0.330", "H -1.481 -0.571 2.345", "H -0.021 -0.196 -1.838", "H 2.556 -0.709 -0.029", "H 2.287 1.232 -1.436", "H 1.558 1.286 0.887"], "the reactants' complex": ["O 1.647 -0.911 0.757", "Si 0.586 -2.032 0.274", "F 0.562 -2.152 -1.334", "F 1.252 -3.425 0.712", "N -0.982 -1.800 0.807", "Si -2.530 -2.003 0.035", "O -1.453 1.238 -0.613", "P -0.640 2.042 0.454", "O -0.674 3.570 0.061", "O -1.453 1.941 1.771", "O 0.795 1.632 0.553", "O -0.058 0.353 -2.690", "O -1.238 -0.152 3.255", "O 3.739 -0.385 -1.058", "O 2.111 1.453 -1.689", "H 1.341 0.035 0.760", "H -1.047 -1.378 1.745", "H -3.461 -1.006 0.609", "H -3.092 -3.359 0.269", "H -2.386 -1.809 -1.425", "H -0.952 0.926 -1.427", "H -1.551 3.949 -0.131", "H -1.364 1.098 2.345", "H 0.008 -0.617 -2.633", "H 3.233 -0.706 -0.281", "H -0.386 0.553 -3.582", "H -0.466 -0.101 3.842", "H -2.002 -0.276 3.842", "H 4.586 -0.064 -0.710", "H 1.370 1.024 -2.222", "H 1.673 1.635 -0.794", "H 2.830 0.726 -1.499"], "saddle 1": ["O 0.795 -0.352 -2.034", "Si 1.892 -1.129 -1.077", "F 3.045 -1.475 -2.182", "F 1.413 -2.641 -0.764", "N 2.816 -0.325 0.080", "Si 4.513 0.082 0.026", "O -1.961 -1.669 -0.421", "P -1.006 -1.540 0.814", "O -0.657 -3.021 1.210", "O -1.820 -1.064 2.053", "O 0.203 -0.703 0.535", "O -0.661 1.747 -1.440", "O -2.983 0.691 -0.992", "O 0.185 2.008 0.936", "O -3.245 1.100 1.694", "H 1.008 -0.333 -2.983", "H 2.328 -0.037 0.926", "H 4.833 0.917 -1.158", "H 5.371 -1.128 -0.022", "H 4.802 0.842 1.264", "H -2.374 -0.807 -0.741", "H 0.115 -3.383 0.735", "H -2.367 -0.217 1.947", "H -1.611 1.400 -1.344", "H -0.102 0.947 -1.702", "H -0.348 1.977 -0.477", "H -3.246 0.953 -0.075", "H -3.755 0.819 -1.566", "H 0.216 1.028 1.041", "H -0.471 2.322 1.579", "H -2.812 1.909 2.016", "H -4.116 1.082 2.123"], "intermediate 1": ["O -0.817 -0.682 -1.993", "Si -0.849 -1.660 -0.617", "F -1.424 -2.973 -1.501", "F -2.226 -1.617 0.266", "N 0.534 -2.512 -0.020", "Si 2.111 -1.810 0.265", "O -0.261 -0.182 0.285", "P -0.626 0.701 1.467", "O -1.976 1.435 1.282", "O 0.523 1.741 1.649", "O -0.770 -0.065 2.795", "O 1.855 2.187 -0.585", "O -0.226 -2.533 2.820", "O -0.090 1.673 -2.200", "O -2.226 2.978 -0.723", "H -1.069 -1.108 -2.827", "H 0.584 -3.477 -0.352", "H 2.192 -1.161 1.594", "H 2.484 -0.807 -0.764", "H 3.085 -2.928 0.218", "H 0.720 1.863 -1.606", "H -2.064 2.085 0.481", "H 1.065 1.945 0.825", "H 2.213 3.085 -0.687", "H 2.613 1.585 -0.688", "H 0.002 -2.738 1.882", "H -1.018 -3.059 3.016", "H -0.539 -1.084 2.828", "H -0.385 0.647 -2.115", "H 0.150 1.864 -3.125", "H -2.028 3.905 -0.513", "H -1.537 2.702 -1.358"], "saddle 2": ["O -0.584 -0.680 -2.063", "Si -0.782 -1.572 -0.661", "F -1.218 -2.948 -1.534", "F -2.224 -1.584 0.104", "N 0.564 -2.423 0.133", "Si 2.176 -1.658 0.217", "O -0.315 -0.092 0.238", "P -0.745 0.652 1.511", "O -2.079 1.426 1.273", "O 0.429 1.734 1.615", "O -0.862 -0.176 2.746", "O 1.825 2.354 -0.693", "O -0.129 -2.628 2.575", "O 0.028 1.768 -2.267", "O -2.245 2.862 -0.857", "H -0.737 -1.153 -2.896", "H 0.644 -3.381 -0.223", "H 2.281 -0.884 1.470", "H 2.406 -0.778 -0.949", "H 3.157 -2.766 0.220", "H 0.855 2.007 -1.602", "H -2.130 2.013 0.435", "H 0.379 2.337 2.377", "H 2.592 1.766 -0.779", "H 1.437 2.162 0.192", "H 0.172 -2.605 1.471", "H -0.465 -1.680 2.765", "H -0.879 -3.239 2.687", "H -0.201 0.761 -2.204", "H 0.274 1.979 -3.185", "H -2.127 3.808 -0.676", "H -1.499 2.616 -1.439"], "intermediate 2": ["O 0.387 -2.702 -1.369", "Si -0.094 -1.133 -1.228", "F -0.127 -0.099 -2.487", "F -1.731 -1.487 -1.475", "N 1.772 -0.663 -1.009", "Si 2.731 -1.515 0.273", "O -2.252 -1.017 1.911", "P -1.382 0.114 1.306", "O -2.364 1.023 0.492", "O -0.645 0.821 2.397", "O -0.354 -0.474 0.288", "O -1.101 2.756 -1.021", "O 1.534 2.215 -0.456", "O 1.650 1.694 2.008", "O -3.595 -2.448 0.280", "H -0.316 -3.358 -1.495", "H 2.240 -0.803 -1.914", "H 1.830 -1.856 1.387", "H 3.788 -0.580 0.713", "H 3.315 -2.715 -0.354", "H -2.817 -1.602 1.277", "H -1.293 2.599 -1.961", "H 2.122 2.901 -0.809", "H -1.357 3.679 -0.859", "H 0.611 2.478 -0.696", "H 1.803 0.362 -0.855", "H -1.923 1.723 -0.087", "H 1.649 1.978 1.005", "H 0.681 1.329 2.213", "H 1.804 2.486 2.552", "H -3.032 -2.315 -0.510", "H -3.535 -3.395 0.485"], "held point 1": ["O 0.453 -0.692 -2.404", "Si 0.124 -1.851 -1.374", "F 1.356 -2.789 -1.015", "F -0.909 -2.830 -2.108", "N 2.268 0.006 0.533", "Si 2.564 -0.972 1.923", "O -2.885 -1.368 0.966", "P -1.615 -0.509 0.778", "O -1.986 0.635 -0.217", "O -1.062 -0.047 2.081", "O -0.560 -1.424 0.034", "O 1.527 1.711 -2.110", "O -0.253 2.598 -0.284", "O 0.123 2.152 2.212", "O -3.745 -2.698 -1.028", "H 0.913 0.177 -2.225", "H 3.063 0.498 0.127", "H 2.626 -0.232 3.217", "H 3.876 -1.635 1.714", "H 1.506 -2.000 2.064", "H -3.242 -1.891 0.149", "H 0.459 2.356 -0.935", "H -0.377 1.229 2.235", "H 2.469 1.749 -1.874", "H 1.458 2.179 -2.959", "H 1.452 0.614 0.521", "H -1.339 1.412 -0.285", "H -0.596 3.467 -0.550", "H 0.046 2.455 1.235", "H -0.365 2.786 2.768", "H -4.354 -2.180 -1.580", "H -2.994 -2.909 -1.610"], "the products' complex": ["O 1.005 2.424 -0.747", "Si -0.523 2.494 -0.318", "F -1.437 2.340 -1.618", "F -0.925 3.916 0.278", "N 0.706 -1.328 -1.555", "Si 0.831 -3.149 -1.556", "O -1.880 -0.719 1.789", "P -0.605 0.141 1.672", "O -1.012 1.380 0.750", "O -0.412 0.714 3.102", "O 0.596 -0.534 1.102", "O 1.631 2.239 3.288", "O -2.851 -1.737 -0.295", "O -1.829 -0.471 -2.490", "O 2.653 1.258 0.912", "H 3.556 1.016 0.655", "H 1.478 -0.865 -2.053", "H 2.122 -3.466 -0.918", "H -0.326 -3.616 -0.773", "H 0.775 -3.569 -2.968", "H 0.705 -0.962 -0.569", "H -2.142 -0.762 -3.361", "H 2.186 2.066 4.065", "H -2.275 -1.134 0.911", "H 2.172 1.969 2.508", "H 0.416 1.319 3.229", "H -2.543 -1.263 -1.108", "H -3.818 -1.651 -0.291", "H 1.716 2.023 -0.155", "H -1.923 0.496 -2.488", "H -0.185 -0.990 -1.990", "H 2.137 0.421 0.990"], "saddle 3": ["O 0.933 -1.972 -0.394", "Si -0.573 -2.119 0.085", "F -0.684 -3.707 0.352", "F -1.808 -1.928 -0.896", "N -0.974 -1.589 1.774", "Si 0.229 -1.978 3.141", "O -0.636 0.286 -0.036", "P -0.949 1.249 -1.149", "O -1.359 2.660 -0.631", "O 0.286 1.391 -2.114", "O -2.167 0.872 -2.039", "O 0.297 3.800 0.958", "O 1.574 1.418 1.343", "O -1.882 -0.963 -3.818", "O 2.323 0.209 -0.970", "H -1.359 -1.710 -3.484", "H -1.891 -1.989 2.035", "H -0.434 -1.493 4.363", "H 0.403 -3.439 3.102", "H 1.447 -1.230 2.791", "H -1.392 -0.639 -4.591", "H -0.697 3.137 -0.003", "H 1.133 0.969 -1.766", "H 0.891 3.043 1.188", "H 0.858 4.443 0.498", "H -1.130 -0.566 1.738", "H 0.754 0.942 1.087", "H 1.810 1.092 2.225", "H 1.416 -1.127 -0.621", "H -2.026 0.133 -2.731", "H 2.388 0.685 -0.108", "H 3.220 0.118 -1.328"], "intermediate 3": ["O 0.541 -0.059 2.346", "Si 0.107 -1.047 0.974", "F -0.493 -2.287 1.931", "F 1.606 -1.776 0.837", "N -1.682 -0.280 0.924", "Si -1.982 1.204 1.912", "O 2.340 0.087 -1.884", "P 1.434 1.051 -1.029", "O 2.320 2.009 -0.301", "O 0.468 1.806 -2.014", "O 0.515 0.220 -0.132", "O -1.946 0.766 -1.908", "O 0.805 -1.880 -2.818", "O 2.170 1.791 2.217", "O -0.483 -2.070 -0.520", "H -2.666 1.396 -2.070", "H -1.888 -0.048 -0.063", "H -1.969 0.837 3.339", "H -0.980 2.221 1.555", "H -3.334 1.672 1.527", "H 1.477 0.971 2.316", "H 1.245 -2.703 -3.089", "H 2.293 1.933 1.196", "H -2.365 -1.004 1.178", "H -0.630 -3.012 -0.334", "H -2.073 0.062 -2.564", "H 0.531 -0.514 3.201", "H 0.238 -1.626 -3.565", "H -0.472 1.435 -2.032", "H 1.836 -0.659 -2.320", "H 3.027 1.510 2.583", "H 0.010 -2.005 -1.394"], "saddle 4": ["O -1.976 -0.580 0.055", "Si -1.319 -1.152 -1.327", "F -2.469 -0.848 -2.403", "F -1.232 -2.747 -1.267", "N 0.097 -0.431 -1.945", "Si 1.758 -1.044 -1.832", "O 0.710 4.108 0.552", "P -0.168 2.833 0.252", "O -1.583 3.176 -0.079", "O -0.092 1.977 1.545", "O 0.612 2.112 -0.900", "O 1.063 -4.117 1.329", "O -3.426 1.559 0.262", "O 1.958 0.463 1.937", "O 0.369 -1.525 0.740", "H 1.143 -4.645 0.519", "H 0.293 1.212 -1.206", "H 2.366 -0.709 -3.143", "H 2.518 -0.355 -0.770", "H 1.791 -2.508 -1.636", "H -1.370 -0.740 0.812", "H -3.813 1.657 1.151", "H 2.278 0.423 2.852", "H -0.079 -0.042 -2.878", "H 0.621 -2.447 0.979", "H 0.392 -4.582 1.855", "H -2.939 0.670 0.228", "H -2.667 2.293 0.136", "H 0.750 1.426 1.705", "H 0.690 4.812 -0.121", "H 2.734 0.679 1.393", "H 0.991 -0.928 1.203"], "saddle 5": ["O -1.747 -0.441 0.598", "Si -1.033 -1.157 -0.725", "F -2.348 -0.763 -1.671", "F -1.229 -2.746 -0.984", "N 0.088 -0.244 -1.760", "Si 1.696 -0.902 -2.207", "O 0.932 4.109 0.354", "P -0.014 2.837 0.245", "O -1.439 3.265 0.024", "O 0.048 2.052 1.607", "O 0.657 2.027 -0.860", "O 0.771 -3.979 1.325", "O -3.240 1.650 0.473", "O 1.821 0.097 1.730", "O 0.444 -1.645 0.303", "H 1.109 -4.610 0.668", "H 0.340 0.949 -1.220", "H 2.039 -0.260 -3.495", "H 2.676 -0.523 -1.170", "H 1.632 -2.369 -2.366", "H -1.276 -0.457 1.445", "H -2.734 0.764 0.516", "H 2.669 0.285 1.292", "H -0.409 0.056 -2.606", "H 0.539 -2.582 0.696", "H -0.053 -4.376 1.651", "H -3.860 1.602 -0.278", "H -2.485 2.392 0.255", "H 0.777 1.369 1.687", "H 0.625 4.793 0.975", "H 2.048 -0.197 2.628", "H 0.958 -0.995 0.870"], "saddle 6": ["O 0.038 0.995 -0.322", "Si -0.952 0.476 0.995", "F -1.315 2.012 1.403", "F -1.877 -0.374 -0.037", "N -2.245 -0.053 2.382", "Si -3.891 0.732 2.325", "O 0.803 -2.566 -1.409", "P 0.353 -1.703 -2.544", "O 1.040 -2.084 -3.927", "O -1.166 -2.050 -2.830", "O 0.546 -0.197 -2.350", "O 3.268 0.336 -1.078", "O 2.212 -1.457 0.388", "O 2.165 2.568 0.138", "O 0.300 -0.275 1.780", "H 0.277 0.357 -1.331", "H -1.840 0.135 3.310", "H -3.782 1.978 3.104", "H -4.843 -0.217 2.937", "H -4.211 0.983 0.908", "H 0.787 1.619 -0.127", "H 1.991 -1.884 -3.983", "H -1.606 -1.490 -3.493", "H -2.349 -1.076 2.348", "H 3.015 1.192 -0.661", "H 2.652 0.251 -1.828", "H 2.701 -0.717 -0.154", "H 1.541 -0.990 0.970", "H 2.177 3.435 -0.298", "H 1.652 -1.965 -0.317", "H 2.390 2.742 1.066", "H 0.169 -0.715 2.634"], "saddle 7": ["O 0.832 -0.210 2.534", "Si 0.071 -0.930 1.250", "F -0.544 -2.258 2.053", "F 1.068 -1.906 0.405", "N -1.691 -0.263 1.218", "Si -2.003 1.253 2.200", "O 2.198 0.018 -1.614", "P 1.293 1.054 -0.889", "O 2.239 2.084 -0.254", "O 0.395 1.802 -1.896", "O 0.407 0.391 0.163", "O -1.798 0.719 -2.426", "O 1.045 -2.014 -2.739", "O 2.399 1.993 2.229", "O -1.304 -1.678 -1.281", "H -1.952 0.631 -3.380", "H -1.944 -0.091 0.236", "H -1.851 0.860 3.611", "H -1.026 2.266 1.771", "H -3.390 1.648 1.884", "H 1.867 1.186 2.448", "H 1.552 -2.830 -2.594", "H 2.346 2.061 0.804", "H -2.339 -0.998 1.532", "H -1.929 -2.413 -1.370", "H -1.716 -0.207 -2.073", "H 0.822 -0.683 3.380", "H 0.944 -1.940 -3.703", "H -0.526 1.354 -2.153", "H 1.746 -0.764 -2.081", "H 3.302 1.807 2.533", "H -0.509 -1.939 -1.797"]}, "notes_on_the_results": {"doubts": ["For saddle 5: a further imaginary mode of 102i cm⁻¹ remained, though it was pushed along that mode and relaxed again."]}, "run_times": ["search by a learned potential (OrbMol-v2) plus a model of solvation (32 atoms): 971 s on 32 vCPUs (AMD EPYC).", "convergence of saddles, with the descents to their ends, by B3LYP-D4 in C-PCM water, in PySCF, 12 runs (32 atoms): 631 to 1,824 s each on 16 vCPUs (AMD EPYC, Intel Xeon).", "relaxation of the lowest candidates by B3LYP-D4 in C-PCM water, in PySCF, 8 runs (32 atoms): 80 to 776 s each on 16 vCPUs (AMD EPYC, Intel Xeon).", "vibrations by B3LYP-D4 in C-PCM water, in PySCF, 13 runs (32 atoms): 859 to 1,710 s each on 32 vCPUs (AMD EPYC, Intel Xeon).", "def2-TZVPD single points in PySCF, in four functionals in SMD water, and in ωB97M-V also in C-PCM and a vacuum, 17 runs (32 atoms): 869 to 1,339 s each on 8 vCPUs (AMD EPYC, Intel Xeon).", "search by a learned potential (OrbMol-v2) plus a model of solvation, 4 runs (11 to 21 atoms): 67 to 1,065 s each on 16 vCPUs (AMD EPYC, Intel Xeon).", "relaxation of the lowest candidates by B3LYP-D4 in C-PCM water, in PySCF, 4 runs (7 to 12 atoms): 19 to 233 s each on 4 vCPUs (AMD EPYC).", "vibrations by B3LYP-D4 in C-PCM water, in PySCF, 3 runs (7 to 11 atoms): 32 to 187 s each on 4 vCPUs (AMD EPYC).", "relaxation of the lowest candidates by B3LYP-D4 in C-PCM water, in PySCF, 2 runs (21 atoms): 169 to 338 s each on 8 vCPUs (AMD EPYC).", "vibrations by B3LYP-D4 in C-PCM water, in PySCF, 3 runs (12 to 21 atoms): 139 to 357 s each on 16 vCPUs (AMD EPYC, Intel Xeon).", "def2-TZVPD single points in PySCF, in four functionals in SMD water, and in ωB97M-V also in C-PCM and a vacuum, 6 runs (7 to 21 atoms): 45 to 501 s each on 4 vCPUs (AMD EPYC, Intel Xeon).", "search by a learned potential (OrbMol-v2) plus a model of solvation, 2 runs (7 to 8 atoms): 22 to 161 s each on 4 vCPUs (AMD EPYC)."]}